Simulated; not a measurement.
{"formula": "C6H9N5Pd", "space_group": "P-1", "property": "orbital make-up of the electronic states", "method": {"name": "r²SCAN+rVV10, with Löwdin's projections of the states", "program": "our DFT code", "known_error": "In our tests on 61 crystals, our DFT code and VASP agreed within 0.05 eV on a centre and 1 point on a share nine times in ten, but another choice of orbitals often changes a share by 10 to 60% of itself, and typically moves a centre by 0.1 eV, or by 0.3 for an early metal's d and 0.7 for a metal's p."}, "notes": ["Our DFT code projects the states on free atoms' orbitals, made orthogonal by Löwdin's method, and our own script averages over energy, so counts and shares are approximate.", "A shell's centre is the mean energy of the middle 80% of its filled states, over all its element's atoms, and its marks are the means around their 10% and 90% points. Its count includes its share of the bonds, so a formally empty shell has one too.", "Energies are from the valence-band top, and states are counted down to −12 eV. A shell may have gaps between its marks, so its centre is a mean and needn't be a level. Weight in a distant band can pull a mark far out, and the centre too.", "The shares of the highest filled and the lowest empty state are means over any states that are degenerate with them. Those within 0.3 eV can differ, since a flatter band nearby can outweigh that state.", "The rest of the states lies in shells that aren't named, such as most elements' outer s, or in no orbital, as between the atoms. Most metals' empty p shells aren't projected on, so their neighbours' counts and shares take in part of that weight.", "The remaining notes are on the crystal's structure and ground state.", "In a crystal of molecules, the gap in r²SCAN+rVV10 was typically 35 to 45% narrower than by G₀W₀ in our tests."], "caution": "Some of these results are doubtful; see the notes after them.", "values": {"filled_shells": {"Pd 4d": {"electrons_per_atom": 8.7, "centre_eV": -2.31, "lower_mark_eV": -6.3, "upper_mark_eV": -0.5}, "C 2p": {"electrons_per_atom": 2.6, "centre_eV": -4.82, "lower_mark_eV": -7.6, "upper_mark_eV": -2.4}, "N 2p": {"electrons_per_atom": 3.8, "centre_eV": -4.25, "lower_mark_eV": -9.1, "upper_mark_eV": -1.5}, "H 1s": {"electrons_per_atom": 0.6, "centre_eV": -5.98, "lower_mark_eV": -10.2, "upper_mark_eV": -3.6}}, "shares_within_0.3_eV_of_the_valence_band_top_percent": {"Pd 4d": 70, "N 2p": 12, "C 2p": 4, "the rest": 14}, "shares_within_0.3_eV_of_the_conduction_band_bottom_percent": {"C 2p": 46, "N 2p": 33, "Pd 4d": 6, "H 1s": 6, "the rest": 8}, "shares_of_the_highest_filled_state_percent": {"Pd 4d": 72, "N 2p": 9, "C 2p": 3, "the rest": 14}, "shares_of_the_lowest_empty_state_percent": {"C 2p": 46, "N 2p": 34, "H 1s": 8, "Pd 4d": 5, "the rest": 7}}, "structure": {"cell": {"a": 6.67, "b": 7.234, "c": 8.708, "alpha": 81.45, "beta": 85.28, "gamma": 74.02}, "sites": [["Pd", "2i", 0.2414, 0.0328, 0.0521], ["C", "2i", 0.1409, 0.2304, 0.5582], ["C", "2i", 0.186, 0.28, 0.1328], ["C", "2i", 0.1937, 0.1039, 0.7087], ["C", "2i", 0.3067, 0.9006, 0.2608], ["C", "2i", 0.3089, 0.7588, 0.8152], ["C", "2i", 0.364, 0.5649, 0.7606], ["N", "2i", 0.15, 0.4317, 0.1749], ["N", "2i", 0.1622, 0.1733, 0.8388], ["N", "2i", 0.2789, 0.9111, 0.6983], ["N", "2i", 0.2926, 0.7812, 0.9603], ["N", "2i", 0.3389, 0.826, 0.3876], ["H", "2i", 0.0259, 0.3641, 0.5801], ["H", "2i", 0.0807, 0.1587, 0.4782], ["H", "2i", 0.08, 0.3161, 0.829], ["H", "2i", 0.2828, 0.2637, 0.5038], ["H", "2i", 0.257, 0.5614, 0.6736], ["H", "2i", 0.301, 0.6554, 0.0326], ["H", "2i", 0.3038, 0.8738, 0.5869], ["H", "2i", 0.3604, 0.4517, 0.8574], ["H", "2i", 0.5213, 0.5356, 0.7065]], "relaxed_in": "r²SCAN+rVV10", "starting_structure": "a measured one from the Crystallography Open Database"}, "ground_state": {"method": "r²SCAN+rVV10", "program": "our DFT code", "energy_above_hull_meV_per_atom": 143, "magnetic_order": "none"}, "notes_on_the_results": {"notes": ["What a shell has below the lowest energy that is counted, as in the 2s bands of N, O and F, is left out, so its count can be short. That limit may run through a band here, so the marks and centres of H 1s may depend on it.", "The remaining notes are on the crystal's structure and ground state.", "Its volume ends 5% smaller than in the measured structure from which it began. The calculation leaves out thermal and zero-point expansion."]}, "run_times": {"this_property": ["Our DFT code, r²SCAN+rVV10 single point with density of states (42 atoms, 48 k-points, 504-point k-mesh for the density of states): 77 s on 16 vCPUs (AMD EPYC)."]}}